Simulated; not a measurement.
{"formula": "LaV3O9", "space_group": "P2_1/m", "property": "surface energy and band edges", "of": {"face": "(0 0 1)", "termination": "2 O, with VO at 0.65 Å beneath it as cut"}, "method": {"name": "r²SCAN on a slab, with HSE06 for the band edges that are marked so", "program": "dft", "known_error": "In our tests on ten faces, ionisation energies were on average 0.4 eV off in HSE06 and 0.8 in r²SCAN, and up to 1.1 and 1.7 too low (MgO), and seven faces' affinities 0.3 and 0.4 eV off on average, and up to 0.9 and 1.2; the surface energy is untested."}, "notes": ["The band edges are the crystal's own, and leave out the face's states in the gap.", "The cut breaks 8.5 V–O (2.00 Å) bonds per nm², for the two new faces together.", "The slab is bare and stoichiometric. A learned potential (PET-OMat) chose its cut and starting positions, from which r²SCAN relaxed it, with its middle held. A reconstruction may have been missed.", "The remaining notes are on the crystal's structure and ground state.", "In our tests on thirteen oxides of pentavalent V, the gap in r²SCAN was from 13% narrower than the measured one to 30% wider, and more often wider."], "caution": "Some of these results are doubtful; see the notes after them.", "structure": {"cell": {"a": 4.973, "b": 9.49, "c": 7.44, "beta": 100.25}, "sites": [["La", "2e", 0.0787, 0.25, 0.0011], ["V", "2e", 0.7359, 0.25, 0.3488], ["V", "4f", 0.4439, 0.5725, 0.3011], ["O", "2e", 0.0656, 0.25, 0.3534], ["O", "2e", 0.6143, 0.25, 0.125], ["O", "2e", 0.7168, 0.25, 0.723], ["O", "4f", 0.2225, 0.009, 0.1443], ["O", "4f", 0.2821, 0.1097, 0.7816], ["O", "4f", 0.3881, 0.5925, 0.5598]], "relaxed_in": "r²SCAN", "starting_structure": "a calculated one from the Materials Project", "slab": {"atoms": 78, "thickness_A": 22.0, "surface_cell": {"a": 4.97, "b": 9.49, "gamma": 90.0}}}, "values": {"surface_energy_J_per_m2": 0.42, "ionisation_energy_eV": 7.88, "electron_affinity_eV": 4.95, "ionisation_energy_hse06_eV": 8.68, "electron_affinity_hse06_eV": 4.47, "gap_at_face_eV": 2.82, "filled_surface_states_above_valence_top_eV": 0.1, "tensile_surface_stress_averaged_over_directions_N_per_m": 1.2, "outer_atoms_move_out_from_slab_middle_A": {"O": -0.03}}, "ground_state": {"method": "r²SCAN", "program": "dft", "energy_above_hull_meV_per_atom": 14, "magnetic_order": "none"}, "notes_on_the_results": {"notes": ["Relaxing moves O atoms by up to 1.1 Å, so the values are of a face that has rearranged, and may no longer end as it was cut."]}, "run_times": {"this_property": ["The learned potential PET-OMat, first guess at the structure, which DFT may not use (26 atoms): 16 s on 4 vCPUs (AMD EPYC).", "The learned potential PET-OMat, screening and relaxations of candidate slabs, 4 runs: from 2.1 min (at most 128 atoms, 1 face) to 16 min (at most 128 atoms, 13 faces) on 16 vCPUs, summing to 26 min.", "r²SCAN relaxation in a fixed cell, 6 runs (cell with vacuum): from 2.3 min (52 atoms, 12 k-points, 7 steps) to 29 min (130 atoms, 4 k-points, 9 steps) on 16 vCPUs (AMD EPYC), summing to 50 min.", "r²SCAN single point, 9 runs (cell with vacuum): from 19 s (52 atoms, 6 k-points) to 3.3 min (130 atoms, 6 k-points) on 16 vCPUs, summing to 8.6 min.", "r²SCAN single point, 3 runs (26 atoms): from 25 s (45 k-points) to 31 s (60 k-points) on 4 vCPUs (AMD EPYC), summing to 83 s.", "r²SCAN single point with band energies, 3 runs (cell with vacuum): from 1.7 min (78 atoms, 15 k-points, bands at 18 k-points) to 8.2 min (130 atoms, 6 k-points, bands at 14 k-points) on 16 vCPUs (AMD EPYC), summing to 13 min.", "r²SCAN single point with band energies (26 atoms, 24 k-points, bands at 1 k-point): 13 s on 4 vCPUs (AMD EPYC).", "HSE06 single point with band energies (26 atoms, 24 k-points, bands at 2 k-points): 2.3 min on 16 vCPUs (Intel Xeon).", "HSE06 single point, 2 runs (52 atoms, 6 k-points, cell with vacuum): 14 to 28 min each on 16 vCPUs (AMD EPYC).", "HSE06 single point (78 atoms, 4 k-points, cell with vacuum): 56 min on 32 vCPUs (AMD EPYC).", "Together these used 68 vCPU-hours.", "These runs were for 3 cuts of its faces together."]}}